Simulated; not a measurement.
{"formula": "PtSnTe", "space_group": "Pca2_1", "property": "band gap", "method": {"name": "HSE06, without phonons or spin–orbit coupling, but for the values that name the coupling", "program": "dft", "known_error": "In our tests on nine compounds of Pd, Pt or Ir without moments, none an oxide, fluoride or chloride, HSE06 missed the measured gap by 0.3 eV on average, either way."}, "notes": ["HSE06's band edges were sought on its k-mesh, at points where the ground state's bands lie at or near their edges, and where its own levels pointed to a narrower gap. So a place that symmetry doesn't fix is usually taken from those bands, and is only rough.", "The change that spin–orbit coupling makes to the gap is from HSE06 made self-consistent with it.", "Coordinates of k are in the reciprocal axes of the conventional cell."], "caution": "Some of these results are doubtful; see the notes after them.", "values": {"band_gap_eV": 0.17, "gap_type": "indirect", "valence_top_at": "near k = (0.31, 0.31, 0)", "conduction_bottom_at": "near k = (0, 0.08, 0)", "least_direct_gap_eV": 0.38, "least_direct_gap_at": "near k = (0, 0.19, 0)", "band_gap_with_spin_orbit_eV": 0.17, "least_direct_gap_with_spin_orbit_eV": 0.3}, "structure": {"cell": {"a": 6.542, "b": 6.567, "c": 6.528}, "sites": [["Pt", "4a", 0.0043, 0.2452, 0], ["Sn", "4a", 0.1286, 0.1189, 0.37], ["Te", "4a", 0.1247, 0.6287, 0.1229]], "relaxed_in": "r²SCAN", "starting_structure": "a calculated one from the Materials Cloud three-dimensional crystals database, as copied in the data set Massive Atomic Diversity"}, "ground_state": {"method": "r²SCAN", "program": "dft", "energy_above_hull_meV_per_atom": 0, "band_gap_eV": 0.06, "band_gap_with_spin_orbit_eV": 0.0, "magnetic_order": "none"}, "notes_on_the_results": {"notes": ["In so narrow a gap the coupling may have inverted the bands, which this calculation doesn't check."]}, "run_times": {"this_property": ["HSE06 single point with band energies, 9 runs (12 atoms): from 52 s (3×3×3 k-mesh, bands at 9 k-points) to 82 s (54 k-points, bands at 6 k-points) on 16 vCPUs (AMD EPYC), summing to 9.5 min.", "HSE06 single point, 3 runs (12 atoms): from 38 s (3×3×3 k-mesh) to 73 s (54 k-points) on 16 vCPUs (AMD EPYC), summing to 2.8 min.", "HSE06+SOC single point with band energies, 3 runs (12 atoms, 36 k-points): from 4.5 min (bands at 3 k-points) to 5.8 min (bands at 8 k-points) on 32 vCPUs (AMD EPYC), summing to 16 min.", "Together these used 12 vCPU-hours."]}}